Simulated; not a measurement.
{"fragment": "CH3CC", "formula": "C3H3", "face": "W(110)", "about": "Part of a network of reactions for the thermal atomic layer deposition of W on itself. The slab was cut from the crystal at rev-vdW-DF2's lattice (a = 3.172 Å), and is 6.7 Å thick, with its lowest 50% of atoms held. In rev-vdW-DF2's tests of this slab with Cl, CO and an adatom, a finer k-mesh than the energies' moved an energy of adsorption by up to 0.04 eV (2.1%), a wider cell (where the site was the same) by 0.010 eV (0.5%), and more held layers by 0.02 eV (0.8%), where the percentages are of those energies' mean size.", "method": "Plane-wave PAW DFT. rev-vdW-DF2 made the structures and vibrations, from starts that learned potentials proposed, and r²SCAN+rVV10, optB88-vdW and RPBE are single points on those structures. optB88-vdW is close kin to rev-vdW-DF2, so their agreement shows little, and RPBE has no dispersion, so it binds large fragments too weakly. A star marks what is adsorbed. Each fragment is alone in its cell on a clean face, where a film that grows is crowded and rough. Energies are electronic, with no zero-point energy unless they say so. The slab is W64, with its lowest 32 atoms held, in a cell of 1.14 nm² by 22.5 Å, with a dipole correction. Its k-mesh is 3×3 for structures and 3×3 for energies, which are extrapolated from a Gaussian smearing of 0.2 eV. Each energy had a search for lower electronic states. rev-vdW-DF2's also tested for a magnet, and the other methods have spin only where it found one. Free molecules and solids were relaxed in rev-vdW-DF2 too, in cells and meshes of their own, and each method has one cutoff for them and the slab. Atoms count as bonded within 1.22 times the sum of their covalent radii plus 0.1 Å, and hollows of different stacking aren't told apart. Wavenumbers are with the slab held still, so by the reduced mass the stretch of a bond to one of its atoms is too low, by up to about half where that atom is much the lighter.", "search": "The learned potential PET-MAD relaxed 112 starts, which were made by docking it at random sites. It then tried 64 changes to the lowest. Another learned potential relaxed 144 more starts. DFT relaxed 2 of the proposed structures.", "known_errors": ["Against 9 binding energies of H, O and small molecules on Ru, Rh and Ir, derived from measurements, the mean absolute error was 0.33 eV (29% of the mean size) in rev-vdW-DF2, 0.49 (43%) in r²SCAN+rVV10, 0.33 (29%) in optB88-vdW and 0.29 (25%) in RPBE. In rev-vdW-DF2, all of them were too strong. RPBE's error is mostly that of NH₃ and two alkanes, which it binds too weakly or not at all. In rev-vdW-DF2, 7 differences between them of over 0.2 eV (0.61 on average) were 25% off, and 100% had the right sign. So rev-vdW-DF2 missed our pass mark (0.2 eV and 25%, with differences under 50% off and 85% right in sign). Trends between faces are barely tested. No measured case had a halogen, a precursor or a large ligand, or was on Mo or a compound.", "A random 75 early fragments were searched again, about three times as hard and from another seed. In rev-vdW-DF2 that found a state over 0.1 eV lower (3% of a mean formation energy) in 6 of them, by at most 0.8 eV. The larger ones among them had had about 50 to 65 starts on PET-MAD, where later ones have 112."], "formation_energy_eV": {"reaction": "3 CH4(g) → CH3CC* + 4.5 H2(g)", "rev-vdW-DF2": 1.12, "r²SCAN+rVV10": 1.17, "optB88-vdW": 1.23, "RPBE": 2.05, "range": "0.93 eV, 67% of their mean size (0.11 eV without RPBE)", "signs": "agree"}, "in_rev-vdW-DF2": {"bonded": "C to 3 W (×2)", "bonds_to_the_slab_Å": {"C1–W(s)": [2.01, 2.19, 2.19], "C2–W(s)": [2.21, 2.33, 2.33]}, "own_bonds_Å": {"C1–C2": 1.41, "C2–C3": 1.52, "C3–H4": 1.1, "C3–H5": 1.1, "C3–H6": 1.1}, "bader_charge_e": -1.39, "bader_charges_e": {"C1": -0.91, "C2": -0.57, "C3": 0.03, "H4": 0.01, "H5": 0.03, "H6": 0.03}, "work_function_eV": {"clean": 5.02, "with_it": 4.74}, "d_band_centre_of_the_bonded_atoms_when_clean_eV": 0.0, "largest_move_of_a_slab_atom_Å": 0.12, "wavenumbers_cm-1": "134 145 167 333 376 388 475 635 924 970 1030 1272 1343 1413 1415 2917 2981 2998", "poses_and_their_eV_above_it_on_the_structures_mesh": [["C to 3 W (×2)", 0.0], ["C to 3 W; C to 2 W", 0.57]], "structure_Å": "C1 0.00 0.00 1.32; C2 1.13 -0.80 1.58; C3 1.63 -1.14 2.97; H4 2.52 -1.79 2.95; H5 1.89 -0.22 3.51; H6 0.84 -1.67 3.53; W(s) -0.34 -1.74 0.03; W(s) -1.30 0.92 0.10; W(s) 1.52 0.90 0.03; W(s) 2.43 -1.72 0.05"}, "run_times": ["a search for a fragment's poses with the learned potential PET-MAD (70 atoms): 277 s on 16 vCPUs (AMD EPYC).", "relaxations with a learned potential, and not DFT (70 atoms): 22 s on one shared H100.", "rev-vdW-DF2 relaxation of a slab, 3 runs (64 to 70 atoms): 78 to 517 s each on 16 vCPUs (Intel Xeon).", "rev-vdW-DF2 single point on a slab, with a search for lower electronic states, 3 runs (64 to 70 atoms): 35 to 390 s each on 16 vCPUs (AMD EPYC).", "r²SCAN+rVV10 single point on a slab, with a search for lower electronic states, 2 runs (64 to 70 atoms): 196 to 353 s each on 16 vCPUs (Intel Xeon).", "optB88-vdW single point on a slab, with a search for lower electronic states, 2 runs (64 to 70 atoms): 43 to 75 s each on 16 vCPUs (AMD EPYC).", "RPBE single point on a slab, with a search for lower electronic states, 2 runs (64 to 70 atoms): 36 to 103 s each on 16 vCPUs (AMD EPYC, Intel Xeon).", "rev-vdW-DF2 force constants of an adsorbate by finite differences in the DFT code (70 atoms): 1,085 s on 16 vCPUs (AMD EPYC)."]}